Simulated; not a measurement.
{"formula": "Cr3CoIr4", "space_group": "I4/mmm", "property": "Mössbauer parameters", "of": {"nucleus": "193Ir"}, "method": {"name": "r²SCAN", "program": "dft", "known_error": "These runs use the DFT code's usual PAW data, as the ground state did."}, "notes": ["The hyperfine field rests on the calculated magnetic order, leaves out its orbital and dipolar parts, which can be as large, and isn't given as a value. It has hardly been tested at this nucleus, and may be several times off.", "Spin–orbit coupling is left out, which can move the gradients at and beside Ir. In our tests it moved some heavy elements' by next to nothing, and Bi's in Bi₂Se₃ by over half.", "The gradients are those of the magnetic state, whose order, uneven filling of the orbitals or slight distortion can give a site a gradient or an asymmetry that the structure's symmetry forbids.", "The remaining notes are on the crystal's structure and ground state.", "r²SCAN puts the magnetic metals Cr, Fe and Co too low in energy beside many of their compounds, so one that has been made can seem unstable, most of all where that element is among its competing phases.", "r²SCAN can give a metal moments that are too large, or that the real one lacks, and can choose the wrong order.", "r²SCAN's large moments on Cr made several metals' volumes over 5% too large in our tests."], "structure": {"cell": {"a": 3.804, "c": 14.694}, "sites": [["Cr", "2a", 0, 0, 0], ["Cr", "4e", 0, 0, 0.2504], ["Co", "2b", 0, 0, 0.5], ["Ir", "8g", 0, 0.5, 0.1219]], "relaxed_in": "r²SCAN", "starting_structure": "a calculated one from the Alexandria database"}, "values": {"sites": {"Ir": {"isomer_shift_mm_per_s": 1.09, "quadrupole_splitting_mm_per_s": 1.43, "Vzz_1e21_V_per_m2": 9.29, "asymmetry": 0.01, "Vzz_axis": "along c", "contact_hyperfine_field_T": null}}}, "ground_state": {"method": "r²SCAN", "program": "dft", "energy_above_hull_meV_per_atom": 16, "magnetic_order": "antiferromagnetic"}, "notes_on_the_results": {"notes": ["The parameters are for atoms at rest. Velocities are for the γ ray of 73 keV. The splitting has the sign of eQVzz, for the ground level's tabulated quadrupole moment Q of +751 mb (Stone, IAEA, INDC(NDS)-0833, 2021).", "At Ir the calculation gives a contact hyperfine field of size 15.2 T.", "By Löwdin's projections in the DFT code, Ir's d orbitals hold 7.95 electrons, and dxy + dx²−y² − (dxz + dyz)/2 − dz² is −0.08, with z along the axis of Vzz. These counts move charge from anions to cations, so they compare only between sites with like neighbours, and to about 0.03 electron. A positive imbalance makes Vzz more positive, but uneven p orbitals, which aren't counted, often outweigh it.", "The isomer shift is against Ir metal, from the density at the nucleus by a straight line that is fitted to the measured shifts of 7 sites. So few sites make the known error itself unsure, and five of them are complex ions, which we calculated in salts of our own choice."]}, "run_times": {"this_property": ["r²SCAN single point with electric field gradients (16 atoms, 864 k-points, spin-polarised): 68 s on 16 vCPUs (Intel Xeon).", "r²SCAN single point with electric field gradients on a coarser k-mesh as a check (16 atoms, 400 k-points, spin-polarised): 2.6 min on 4 vCPUs (Intel Xeon).", "r²SCAN single point (16 atoms, 400 k-points, spin-polarised): 51 s on 16 vCPUs (AMD EPYC).", "Together these used 42 vCPU-minutes."]}}